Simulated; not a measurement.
{"formula": "CdRuF6", "space_group": "R-3", "property": "refractive index and optical absorption", "method": {"name": "r²SCAN by independent particles, moved to HSE06's gap, without excitons, local fields, phonons or spin–orbit coupling", "program": "dft", "known_error": "We have no test on magnets, and in our tests on 54 other crystals with direct gaps over 1.2 eV, it missed the refractive index measured below the gap by 3% on average."}, "notes": ["The onsets share the error of HSE06's gap. In our one test on a magnet of a 4d or 5d metal HSE06's gap was about 2 eV wider than the measured one, and in 44 magnetic insulators of 3d metals it missed by 0.7 eV on average.", "Coordinates of k are in the reciprocal axes of the conventional cell.", "The remaining notes are on the crystal's structure and ground state.", "r²SCAN can choose the wrong magnetic order, or give one to a crystal that really has none."], "caution": "Some of these results are doubtful; see the notes after them.", "structure": {"cell": {"a": 5.136, "c": 14.68}, "sites": [["Cd", "3a", 0, 0, 0], ["Ru", "3b", 0, 0, 0.5], ["F", "18f", -0.0024, 0.3009, 0.5776]], "relaxed_in": "r²SCAN", "starting_structure": "a calculated one, made by putting other elements into a structure from the Materials Project or the Crystallography Open Database and relaxing it with the learned potential PET-OMat"}, "values": {"refractive_index_at_long_wavelengths": 1.67, "electronic_permittivity": 2.77, "refractive_index_at_589_nm": 1.72, "refractive_index_at_589_nm_by_polarisation": {"across c": 1.71, "along c": 1.74}, "birefringence_at_long_wavelengths": 0.032, "birefringence_at_589_nm": 0.046, "abbe_number": null, "onset_of_direct_absorption_at_1_per_μm_eV": 2.4, "onset_above_band_gap_eV": 0.08, "onset_of_direct_absorption_at_10_per_μm_eV": 5.73, "direct_absorption_at_589_nm_per_μm": 0, "efficiency_of_an_ideal_solar_cell_0.5_μm_thick_by_direct_absorption_percent": 7.2}, "ground_state": {"method": "r²SCAN", "program": "dft", "energy_above_hull_meV_per_atom": 0, "magnetic_order": "ferromagnetic", "kind_of_order_is_decided_in_this_method": false}, "notes_on_the_results": {"notes": ["Every transition is moved up by 1.77 eV, which makes the least direct gap 2.38 eV, as in HSE06. The band gap in HSE06 is 2.32 eV, and without phonons nothing is absorbed between the two.", "The transition across r²SCAN's least direct gap, at the zone-boundary point k = (0, 0.5, 1), is forbidden or nearly so: its Kane energy 2|p|²/m is under 0.01 eV. No transition at that point up to 3.0 eV higher has a mean Kane energy of 1 eV.", "The polarisations' onsets lie close together: their spread, from where one reaches 1 per μm to where all do, is 0.06 eV.", "Up to 9 eV, the mean ε₂, smoothed by 0.1 eV, has peaks of 0.68 at 2.6 eV, 0.31 at 4.9 eV and 2.7 at 6.5 eV.", "The mean index rises by 0.0206 from 656 to 486 nm, for an Abbe number of 35.2, which doesn't count, since the crystal absorbs at or near those wavelengths.", "Sunlight (AM1.5G) offers 8.6 mA/cm² above the band gap of 2.32 eV, of which a film 500 nm thick on a mirror, with no reflection at its front, absorbs 3.9 by direct transitions. With only the radiative loss of a perfect absorber with that gap, a film's efficiency would be 7.2%. That is as uncertain as the absorption near the edge.", "The shift exceeds the gap that it corrects, so the strength of the absorption near the edge is uncertain. Where that absorption is strong, the index is uncertain too, even at long wavelengths. In a magnet one shift for all transitions is crude, and those within an ion's own shell, which colour many such crystals, are missing. Its magnetic order, with its orbitals, has less symmetry than the given structure, and so adds to any difference between polarisations. Domains, or warmth, would average that part out.", "The order of its spins splits polarisations that the given structure makes alike, so the spread of the onsets is unsure, and the birefringence may owe something to that order.", "The remaining notes are on the crystal's structure and ground state.", "The magnetic order is undecided, since the lowest states are too close to rank with confidence.", "A distortion to a lower symmetry strains the crystal by up to 1.1% and shifts atoms by up to 0.03 Å, which is averaged out in the structure that is given.", "Without a U, the gap in r²SCAN of a compound with moments on an open d shell can be several times too narrow.", "The ground state leaves out spin–orbit coupling, which is strong on Ru, and can change or remove the moments, and with them the order and any gap."]}, "run_times": {"this_property": ["HSE06 single point (8 atoms, 4×4×4 k-mesh, spin-polarised): 38 s on 16 vCPUs (AMD EPYC).", "r²SCAN single point with independent-particle optics (8 atoms, 392 k-points, 70 bands, k·p interpolation between the k-points, spin-polarised): 41 s on 16 vCPUs (AMD EPYC).", "r²SCAN single point with independent-particle optics (8 atoms, 392 k-points, 1 k-point for the optics, 16 empty bands, spin-polarised): 37 s on 16 vCPUs (AMD EPYC).", "Together these used 31 vCPU-minutes."]}}